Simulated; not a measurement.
{"formula": "Sc4NiCu2Ga", "space_group": "R-3m", "property": "electric field gradients and quadrupole couplings", "method": {"name": "r²SCAN", "program": "our DFT code", "known_error": "In our tests on 74 crystals, 83 quadrupole couplings of various elements lay typically 10% from the measured ones, and within 25% four times in five, though small ones can be far off."}, "notes": ["The gradients are for atoms at rest. Vzz is the tensor's principal value of largest size. A coupling is the size of eQVzz/h, for the isotope's tabulated quadrupole moment Q (Stone, IAEA, INDC(NDS)-0833, 2021). A site's number counts its element's sites in the structure's order.", "The gradient at Ni is less sure than the known error says. In our repeats of gradients over 0.3 × 10²¹ V/m² that passed our other checks, our DFT code's and VASP's sizes differed by over a quarter at 17 of 48 sites of Ni and 12 of 44 of Ir, against 4% of all others."], "caution": "Some of these results are doubtful; see the notes after them.", "structure": {"cell": {"a": 4.588, "c": 22.429}, "sites": [["Sc", "6c", 0, 0, 0.1199], ["Sc", "6c", 0, 0, 0.3708], ["Ni", "3a", 0, 0, 0], ["Cu", "6c", 0, 0, 0.2468], ["Ga", "3b", 0, 0, 0.5]], "relaxed_in": "r²SCAN", "starting_structure": "a calculated one from the Alexandria database"}, "values": {"sites": {"Sc1": {"Vzz_1e21_V_per_m2": -0.4, "asymmetry": 0.0, "isotope": "45Sc", "quadrupole_coupling_size_MHz": 2.14, "highest_NQR_line_MHz": 0.458}, "Sc2": {"Vzz_1e21_V_per_m2": 0.16, "asymmetry": 0.0, "isotope": "45Sc", "quadrupole_coupling_size_MHz": 0.877, "highest_NQR_line_MHz": 0.188}, "Ni": {"Vzz_1e21_V_per_m2": 0.98, "asymmetry": 0.0, "isotope": "61Ni", "quadrupole_coupling_size_MHz": 3.84, "highest_NQR_line_MHz": 1.92}, "Cu": {"Vzz_1e21_V_per_m2": -0.02}, "Ga": {"Vzz_1e21_V_per_m2": -1.47, "asymmetry": 0.0, "isotope": "69Ga", "quadrupole_coupling_size_MHz": 6.07, "highest_NQR_line_MHz": 3.04}}}, "ground_state": {"method": "r²SCAN", "program": "our DFT code", "energy_above_hull_meV_per_atom": 5, "magnetic_order": "none"}, "notes_on_the_results": {"notes": ["By Löwdin's projections, Cu's d orbitals hold 9.69 electrons, and dxy + dx²−y² − (dxz + dyz)/2 − dz² is 0.00, with z along the axis of Vzz. These counts move charge from anions to cations, so they compare only between sites with like neighbours, and to about 0.03 electron. A positive imbalance makes Vzz more positive, but uneven p orbitals, which aren't counted, often outweigh it.", "At Sc1, Sc2, Ni and Ga, a coarser mesh of k-points may change the gradient by up to a quarter, or by 0.04 × 10²¹ V/m² where it is small.", "At Cu the asymmetry comes out as 0.00, with Vzz along c (towards a neighbouring Sc), and 63Cu's coupling and highest NQR line as 0.122 and 0.061 MHz. Only Vzz is given as a value, and it shows only that the gradient is near zero, since in a metal so small a one may be mostly the k-mesh's noise."]}, "run_times": {"this_property": ["Our DFT code, r²SCAN single point with electric field gradients (8 atoms, 2,916 k-points): 13 s on 16 vCPUs (AMD EPYC).", "Our DFT code, r²SCAN single point with electric field gradients (8 atoms, 1,372 k-points): 37 s on 4 vCPUs (AMD EPYC).", "Our DFT code, r²SCAN single point (8 atoms, 864 k-points): 28 s on 4 vCPUs (AMD EPYC).", "Together these used 7.8 vCPU-minutes."]}}